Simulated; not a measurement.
{"formula": "La(SO4)Cl", "space_group": "P2_1/c", "property": "surface energy and band edges", "of": {"face": "(1 0 0)", "termination": "O, with SO at 1.31 Å beneath it as cut"}, "method": {"name": "r²SCAN on a slab, with HSE06 for the band edges that are marked so", "program": "dft", "known_error": "In our tests on ten faces, ionisation energies were on average 0.4 eV off in HSE06 and 0.8 in r²SCAN, and up to 1.1 and 1.7 too low (MgO), and seven faces' affinities 0.3 and 0.4 eV off on average, and up to 0.9 and 1.2; the surface energy is untested."}, "notes": ["The band edges are the crystal's own, and leave out the face's states in the gap.", "The cut parts a slightly buckled plane of atoms, and a face that ends in the whole plane can have very different values.", "The cut breaks 5.6 La–O (2.44 Å) bonds per nm², for the two new faces together.", "The slab is bare and stoichiometric. A learned potential (PET-OMat) chose its cut and starting positions, from which r²SCAN relaxed it, with its middle held. A reconstruction may have been missed.", "The remaining notes are on the crystal's structure and ground state.", "The gap in r²SCAN is typically 20 to 30% too narrow, by our tests."], "values": {"surface_energy_J_per_m2": 0.41, "ionisation_energy_eV": 8.76, "electron_affinity_eV": 3.91, "ionisation_energy_hse06_eV": 9.41, "electron_affinity_hse06_eV": 2.91, "gap_at_face_eV": 4.44, "filled_surface_states_above_valence_top_eV": 0.16, "empty_surface_states_below_conduction_bottom_eV": 0.25, "tensile_surface_stress_averaged_over_directions_N_per_m": 0.7, "outer_atoms_move_out_from_slab_middle_A": {"O": 0.0}}, "structure": {"cell": {"a": 6.779, "b": 8.196, "c": 8.654, "beta": 114.05}, "sites": [["La", "4e", 0.1185, 0.1939, 0.2284], ["S", "4e", 0.2763, 0.5823, 0.0647], ["Cl", "4e", 0.231, 0.0348, 0.9709], ["O", "4e", 0.1312, 0.6826, 0.1156], ["O", "4e", 0.1763, 0.5854, 0.8739], ["O", "4e", 0.2841, 0.089, 0.6175], ["O", "4e", 0.4921, 0.6529, 0.1274]], "relaxed_in": "r²SCAN", "starting_structure": "a calculated one from the Materials Project", "slab": {"atoms": 84, "thickness_A": 18.6, "surface_cell": {"a": 8.2, "b": 8.65, "gamma": 90.0}}}, "ground_state": {"method": "r²SCAN", "program": "dft", "energy_above_hull_meV_per_atom": 0, "magnetic_order": "none"}, "run_times": {"this_property": ["The learned potential PET-OMat, first guess at the structure, which DFT may not use (28 atoms): 8 s on 4 vCPUs (Intel Xeon).", "The learned potential PET-OMat, screening and relaxations of candidate slabs, 3 runs (at most 128 atoms): from 4.0 min (1 face) to 24 min (13 faces) on 16 vCPUs (AMD EPYC), summing to 33 min.", "r²SCAN relaxation in a fixed cell, 8 runs (cell with vacuum): from 28 s (56 atoms, 6 k-points, 9 steps) to 2.0 min (140 atoms, 4 k-points, 7 steps) on 16 vCPUs (AMD EPYC), summing to 7.0 min.", "r²SCAN single point, 11 runs (cell with vacuum): from 13 s (56 atoms, 4 k-points) to 43 s (140 atoms, 4 k-points) on 16 vCPUs (AMD EPYC), summing to 4.3 min.", "r²SCAN single point, 4 runs: from 19 s (28 atoms, 3×3×3 k-mesh) to 23 s (56 atoms, 4 k-points, cell with vacuum) on 4 vCPUs (AMD EPYC), summing to 86 s.", "r²SCAN single point with band energies, 4 runs (cell with vacuum): from 46 s (84 atoms, 9 k-points, bands at 16 k-points) to 2.6 min (140 atoms, 4 k-points, bands at 14 k-points) on 16 vCPUs, summing to 5.9 min.", "r²SCAN single point with band energies (28 atoms, 20 k-points, bands at 1 k-point): 13 s on 4 vCPUs (AMD EPYC).", "HSE06 single point with band energies (28 atoms, 20 k-points, bands at 4 k-points): 27 s on 16 vCPUs (AMD EPYC).", "HSE06 single point, 4 runs (4 k-points, cell with vacuum): from 38 s (56 atoms) to 2.9 min (84 atoms) on 16 vCPUs (AMD EPYC), summing to 5.4 min.", "Together these used 15 vCPU-hours.", "These runs were for 4 cuts of its faces together."]}}